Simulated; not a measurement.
{"formula": "BaCaBiSbO6", "space_group": "P222", "property": "elastic stiffness", "method": {"name": "r²SCAN, from the stresses under small strains with the atoms relaxed, at 0 K", "program": "dft", "known_error": "In our tests of r²SCAN on semiconductors and insulators without moments, the bulk modulus was typically 6% from the measured one (167 crystals), and the shear modulus 4%, mostly too high (57)."}, "notes": ["The values leave out spin–orbit coupling.", "The remaining notes are on the crystal's structure and ground state.", "With spin–orbit coupling a gap in r²SCAN is usually too narrow, so it needn't be nearer the real one than the gap without."], "caution": "Some of these results are doubtful; see the notes after them.", "structure": {"cell": {"a": 8.358, "b": 8.411, "c": 8.45}, "sites": [["Ba", "1a", 0, 0, 0], ["Ba", "1b", 0.5, 0, 0], ["Ba", "1c", 0, 0.5, 0], ["Ba", "1h", 0.5, 0.5, 0.5], ["Ca", "1d", 0, 0, 0.5], ["Ca", "1e", 0.5, 0.5, 0], ["Ca", "1f", 0.5, 0, 0.5], ["Ca", "1g", 0, 0.5, 0.5], ["Bi", "4u", 0.2523, 0.2496, 0.7411], ["Sb", "4u", 0.2521, 0.2481, 0.2614], ["O", "4u", 0.0231, 0.1971, 0.3082], ["O", "4u", 0.1991, 0.4763, 0.3005], ["O", "4u", 0.2095, 0.2592, 0.0312], ["O", "4u", 0.3023, 0.0159, 0.2475], ["O", "4u", 0.3141, 0.2214, 0.4895], ["O", "4u", 0.4802, 0.3081, 0.2083]], "relaxed_in": "r²SCAN", "starting_structure": "a calculated one from the Materials Project"}, "values": {"bulk_modulus_GPa": null, "shear_modulus_GPa": null, "young_modulus_GPa": null, "poisson_ratio": null, "elastically_stable": null, "elastic_constants_GPa": null, "density_g_per_cm3": 6.75}, "ground_state": {"method": "r²SCAN", "program": "dft", "energy_above_hull_meV_per_atom": 66, "magnetic_order": "none"}, "notes_on_the_results": {"notes": ["A strain of about 1% moves atoms by up to 0.53 Å, and that cell ends about 6 meV per atom below the relaxed crystal. So the crystal is unstable, or only a small barrier keeps it from a lower structure, and there are no reliable elastic constants. Atoms of the site Ca2, counting that element's sites in the structure's order, move furthest, one of them roughly along a, under the strain ε₁ = −1%, ε₄ = −1.5% (x along a and y in the plane of a and b).", "A linear fit to the stresses all the same gives, in GPa, C₁₁ = 213, C₁₂ = 81.6, C₁₃ = 78.2, C₂₂ = 228, C₂₃ = 97.7, C₃₃ = 205, C₄₄ = 9.1, C₅₅ = 29.6, C₆₆ = 24.1 (atoms relaxed under strains of about 1%, x along a and y in the plane of a and b). Hill's mean of those gives a bulk modulus of 129 GPa and a shear modulus of 30.8 GPa. These numbers may be far off, and don't count as results.", "That fit includes the lower structure's stress, so its numbers aren't this crystal's.", "The remaining notes are on the crystal's structure and ground state.", "The ground state's band edges weren't searched for again with spin–orbit coupling, so its gap with that may be too wide.", "Without spin–orbit coupling, a wide gap in r²SCAN of an oxide of Bi is typically within about 10% of the measured edge of absorption."]}, "run_times": {"this_property": ["r²SCAN relaxation in a fixed cell for the elastic constants, 5 runs (40 atoms, 36 k-points): from 3.7 min to 10 min (both of those: 8 steps) on 4 vCPUs, summing to 33 min.", "r²SCAN relaxation in a fixed cell for the elastic constants (40 atoms, 36 k-points, 9 steps): 2.0 min on 16 vCPUs (AMD EPYC).", "Together these used 2.7 vCPU-hours."]}}